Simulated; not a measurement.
{"formula": "IrF3", "space_group": "R-3c", "property": "point defect", "of": {"defect": "interstitial H"}, "method": {"name": "HSE06 supercell at one k-point, with the atoms held where r²SCAN left them after a search in PBEsol, and corrected for its size", "program": "VASP 6.6.1, with our DFT code for the band gap and the permittivities, and pydefect 0.10.1 for the correction", "known_error": "Hydrogen's levels were 0.09 eV from measured ones on average in eight semiconductors, though in wide gaps it came out deep where a shallow state is also seen."}, "notes": ["Charges from +1 to −1 were calculated, in a supercell of 64 atoms whose images lie 9.9 Å apart. There, at one mean-value k-point, away from Γ, VASP relaxed eleven defect structures with PBEsol, and then, with r²SCAN, the best at each charge that the defect held. A relaxation stops, often at its first step in the second functional, once it is predicted to gain under 4 meV more in the first or 8 meV in the second, and that gain is counted. One that runs out of steps may have up to 50 meV left. The size correction (after Kumagai and Oba) uses a static permittivity of 5.6 to 6.2 by axis.", "Only the nearest neighbours are listed, so longer bonds may be left out.", "In such a compound of Ir, HSE06's gap may be too wide as well as too narrow, and the levels' depths err with it.", "The remaining notes are on the crystal's structure and ground state.", "In our tests on compounds of Rh, Ir, Pd, Pt or Au with oxygen or a halogen, the gap in r²SCAN was typically 30 to 50% narrower than HSE06's, which may itself be too wide."], "structure": {"cell": {"a": 4.94, "c": 13.723}, "sites": [["Ir", "6b", 0, 0, 0], ["F", "18e", 0.3301, 0, 0.25]], "relaxed_in": "r²SCAN", "starting_structure": "a measured one from the Crystallography Open Database"}, "values": {"host_band_gap_eV": 3.23, "stable_charges": [1, -1], "transition_levels": [{"charges": "+1/-1", "above_valence_band_eV": 1.63, "below_conduction_band_eV": 1.59}]}, "ground_state": {"method": "r²SCAN", "program": "our DFT code", "energy_above_hull_meV_per_atom": 0, "magnetic_order": "none"}, "notes_on_the_results": {"notes": ["VASP then ran HSE06 on four of the defect's structures and on the perfect cell, with the atoms held. Those are the states that were stable in r²SCAN or might become so, and the hybrid hasn't tested any other charge. The valence-band top is the perfect cell's highest level, moved by r²SCAN's step from its k-point to the true top, and the gap of 3.2 eV is HSE06's by our DFT code. These values leave out spin–orbit coupling, which narrows the ground state's gap by 0.08 eV.", "As the Fermi level rises through the gap, the defect's charge goes from +1 to −1. (+1/−1) lies 1.63 eV above the valence-band top and 1.59 eV below the conduction-band bottom. It takes more than one electron at once (negative U), and there the charge 0 lies 0.24 eV higher.", "Counting from the valence-band top, the study from r²SCAN's energies, in the same gap, has (+1/−1) at 1.52 eV.", "At a charge of +1, it has 2 F at 1.16 Å. At a charge of −1, it has 1 Ir at 1.52 Å and 1 F at 1.53 Å, and one F atom has moved 0.9 Å away from it."]}, "run_times": {"this_property": ["Our DFT code, r²SCAN single point (8 atoms, 100 k-points): 5 s on 4 vCPUs (AMD EPYC).", "Our DFT code, HSE06 single point with band energies (8 atoms, 100 k-points, bands at 1 k-point): 19 s on 16 vCPUs (AMD EPYC).", "Our DFT code, r²SCAN single point with band energies (8 atoms, 6×6×6 k-mesh, bands at 4 k-points): 7 s on 4 vCPUs (AMD EPYC).", "Our DFT code, r²SCAN DFPT Γ-point phonons, permittivity and Born charges with their ground state (8 atoms, 196 k-points, further k-points of its own for the field's response): 24 s on 16 vCPUs (Intel Xeon).", "pydefect, finite-size charge corrections, 18 runs: 2 to 4 s each on 4 vCPUs, summing to 52 s.", "Its runs, timed or not, include those on the perfect crystal, and the semilocal search for the defect's structures."]}}